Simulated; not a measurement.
{"formula": "(H3O)Cr(H5O2)F5·2H2O", "space_group": "Pc", "property": "orbital make-up of the electronic states", "method": {"name": "r²SCAN+U+rVV10 (U = 1 eV on Cr), with Löwdin's projections of the states", "program": "our DFT code", "known_error": "In our tests on eleven compounds of Cr to Ni, VASP's U, which acts on other orbitals than our DFT code's, gave the d states 1 to 9 points more of the valence edge, in one made the lowest empty state another band's, and moved the d states' centre up by up to 0.4 eV and the anion's p down by up to 0.6 in the five where those were compared, while another choice of orbitals often changes a share by 10 to 60% of itself."}, "notes": ["Our DFT code projects the states on free atoms' orbitals, made orthogonal by Löwdin's method, and our own script averages over energy, so counts and shares are approximate.", "A shell's centre is the mean energy of the middle 80% of its filled states, over all its element's atoms, and its marks are the means around their 10% and 90% points. Its count includes its share of the bonds, so a formally empty shell has one too.", "What a shell has below the lowest energy that is counted, as in the 2s bands of N, O and F, is left out, so its count can be short.", "Energies are from the valence-band top, and states are counted down to −12 eV. A shell may have gaps between its marks, so its centre is a mean and needn't be a level. Weight in a distant band can pull a mark far out, and the centre too.", "The U lowers the filled states of the shell that it acts on and raises the empty ones, so these figures depend on its size.", "The shares of the highest filled and the lowest empty state are means over any states that are degenerate with them. Those within 0.3 eV can differ, since a flatter band nearby can outweigh that state.", "The rest of the states lies in shells that aren't named, such as most elements' outer s, or in no orbital, as between the atoms. Most metals' empty p shells aren't projected on, so their neighbours' counts and shares take in part of that weight.", "The remaining notes are on the crystal's structure and ground state.", "In our tests on oxides, the gap in r²SCAN with a U missed measured ones by 0.5 eV on average, and was about as often too wide as too narrow.", "r²SCAN+U+rVV10 can choose the wrong magnetic order, or give one to a crystal that really has none."], "structure": {"cell": {"a": 7.837, "b": 3.825, "c": 13.492, "beta": 108.3}, "sites": [["Cr", "2a", 0.0009, 0.0137, -0.0016], ["O", "2a", 0.1484, 0.3925, 0.7822], ["O", "2a", 0.4653, 0.3208, 0.1676], ["O", "2a", 0.4989, 0.3609, 0.5044], ["O", "2a", 0.5267, 0.3127, 0.8243], ["O", "2a", 0.846, 0.3941, 0.2139], ["H", "2a", 0.1686, 0.232, 0.7295], ["H", "2a", 0.1679, 0.2534, 0.847], ["H", "2a", 0.3437, 0.2112, 0.1516], ["H", "2a", 0.3943, 0.205, 0.4803], ["H", "2a", 0.4776, 0.4517, 0.1048], ["H", "2a", 0.4934, 0.4822, 0.2371], ["H", "2a", 0.5157, 0.4311, 0.8866], ["H", "2a", 0.6069, 0.2132, 0.523], ["H", "2a", 0.6476, 0.2095, 0.8432], ["H", "2a", 0.8302, 0.2512, 0.1502], ["H", "2a", 0.8314, 0.2331, 0.2684], ["H", "2a", 0.9967, 0.4964, 0.7478], ["F", "2a", 0.0023, 0.4855, 0.4994], ["F", "2a", 0.1676, 0.02, 0.1365], ["F", "2a", 0.2018, 0.0228, 0.9474], ["F", "2a", 0.8017, 0.0168, 0.0508], ["F", "2a", 0.8387, 0.0181, 0.8608]], "relaxed_in": "r²SCAN+U+rVV10 (U = 1 eV on Cr)", "starting_structure": "a guess, made by putting other elements into another crystal's structure, and relaxing or resizing it with learned potentials"}, "values": {"filled_shells": {"Cr 3d": {"electrons_per_atom": 3.8, "centre_eV": -1.96, "lower_mark_eV": -5.1, "upper_mark_eV": 0.0}, "O 2p": {"electrons_per_atom": 5.0, "centre_eV": -4.54, "lower_mark_eV": -8.1, "upper_mark_eV": -1.7}, "H 1s": {"electrons_per_atom": 0.4, "centre_eV": -7.55, "lower_mark_eV": -8.3, "upper_mark_eV": -4.9}, "F 2p": {"electrons_per_atom": 5.6, "centre_eV": -3.48, "lower_mark_eV": -5.4, "upper_mark_eV": -2.2}}, "shares_within_0.3_eV_of_the_valence_band_top_percent": {"Cr 3d": 68, "F 2p": 27, "O 2p": 1, "H 1s": 1, "the rest": 3}, "shares_within_0.3_eV_of_the_conduction_band_bottom_percent": {"Cr 3d": 80, "F 2p": 10, "the rest": 10}, "shares_of_the_highest_filled_state_percent": {"Cr 3d": 67, "F 2p": 27, "O 2p": 2, "H 1s": 1, "the rest": 3}, "shares_of_the_lowest_empty_state_percent": {"Cr 3d": 82, "F 2p": 8, "the rest": 10}}, "ground_state": {"method": "r²SCAN+U+rVV10", "program": "our DFT code", "energy_above_hull_meV_per_atom": 3, "magnetic_order": "antiferromagnetic"}, "run_times": {"this_property": ["Our DFT code, r²SCAN+U+rVV10 single point with density of states (92 atoms, 48 k-points, 320-point k-mesh for the density of states, spin-polarised): 17 min on 16 vCPUs (Intel Xeon)."]}}